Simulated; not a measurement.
{"formula": "C4H4O2", "space_group": "P2_1", "property": "band gap", "method": {"name": "HSE06, without phonons or spin–orbit coupling, but for the values that name the coupling", "program": "dft", "known_error": "In our tests on crystals of molecules or rare-gas atoms, HSE06's gap was 2 to 4.6 eV narrower than our G₀W₀'s and 3.8 narrower than one measured band gap, though 0.3 above one edge of absorption."}, "notes": ["Coordinates of k are in the reciprocal axes of the conventional cell."], "caution": "The crystal's structure or ground state is in some doubt; see the notes after the results.", "structure": {"cell": {"a": 3.669, "b": 6.977, "c": 7.651, "beta": 102.18}, "sites": [["C", "2a", 0.057, 0, 0.4171], ["C", "2a", 0.1621, 0.1533, 0.312], ["C", "2a", 0.2522, 0.2824, 0.2249], ["C", "2a", 0.3588, 0.431, 0.1175], ["H", "2a", -0.0551, 0.0551, 0.5286], ["H", "2a", 0.1526, 0.4099, 0.6671], ["H", "2a", 0.298, 0.9101, 0.4721], ["H", "2a", 0.4137, 0.7039, 0.1016], ["O", "2a", 0.3289, 0.6047, 0.1806], ["O", "2a", 0.4706, 0.4009, 0.9794]], "relaxed_in": "r²SCAN+rVV10", "starting_structure": "a measured one from the Crystallography Open Database"}, "values": {"band_gap_eV": 4.94, "gap_type": "direct", "valence_top_at": "zone-boundary point k = (0, 0, 0.5)", "conduction_bottom_at": "zone-boundary point k = (0, 0, 0.5)", "least_direct_gap_eV": 4.94, "band_gap_with_spin_orbit_eV": 4.94}, "ground_state": {"method": "r²SCAN+rVV10", "program": "dft", "energy_above_hull_meV_per_atom": 358, "band_gap_eV": 3.87, "magnetic_order": "none"}, "notes_on_the_results": {"notes": ["Spin–orbit coupling doesn't change the gap in r²SCAN on this structure, and so is taken not to change HSE06's.", "The remaining notes are on the crystal's structure and ground state.", "Its volume ends 10% smaller than in the measured structure from which it began. The calculation leaves out thermal and zero-point expansion.", "Another structure of this formula, in space group P2_12_12_1, made of separate C₆H₆O₃ molecules, lies 154 meV per atom below the crystal."]}, "run_times": {"this_property": ["HSE06 single point with band energies (20 atoms, 36 k-points, bands at 6 k-points): 18 s on 16 vCPUs (Intel Xeon).", "r²SCAN single point (20 atoms, 54 k-points): 9 s on 4 vCPUs (Intel Xeon).", "r²SCAN single point (20 atoms, 192 k-points): 10 s on 16 vCPUs (Intel Xeon).", "r²SCAN single point with band energies (20 atoms, 54 k-points, bands at 125 k-points): 7 s on 16 vCPUs (Intel Xeon).", "r²SCAN single point with band energies (20 atoms, 54 k-points, bands at 6 k-points): 20 s on 4 vCPUs (Intel Xeon).", "r²SCAN+SOC single point with band energies (20 atoms, 54 k-points, with a search for the band edges over many further k-points): 52 s on 16 vCPUs (Intel Xeon).", "Together these used 25 vCPU-minutes.", "Of these, the runs added for a study of the band edges with spin–orbit coupling (methods run: r²SCAN, r²SCAN+SOC) used 20 vCPU-minutes.", "A calculation may also rest on runs that weren't added for it."]}}